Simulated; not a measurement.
{"formula": "Rb4PtP2", "space_group": "R-3m", "property": "magnetic ground state among collinear orders", "method": {"name": "r²SCAN+rVV10", "program": "dft", "known_error": "On insulators without a U in our tests, it told rightly whether a magnet has a net moment or is an antiferromagnet in 124 of 135, missed measured ordered moments by 0.4 μB on average, and gave an order to 9 of 22 that really have none. Its competing phases and elements may have used any of our builds. Put on one zero, their energies agreed within 0.13 meV per atom in nine of ten, but about one magnetic run in fifty ended in another state."}, "notes": ["The moments are spins alone, and a site's is that within a sphere whose radius is about 0.4 of its atom's shortest bond.", "The values with spin–orbit coupling rest on a further run, with no atom moved and the spins started along c. All the others leave it out.", "Without a U, the gap in r²SCAN+rVV10 of a compound with moments on an open d shell can be several times too narrow.", "The magnetic orders were compared without spin–orbit coupling, which is strong on Pt, and can change which is lowest."], "caution": "Some of these results are doubtful; see the notes after them.", "values": {"magnetic_order": "antiferromagnetic", "kind_of_order_is_decided_in_this_method": true, "net_moment_μB_per_formula_unit": 0.0, "site_moments_μB": {"Pt": [0.47, -0.47], "P": [0.22, -0.22]}, "with_spin_orbit": {"sizes_of_spin_moments_μB": {"Pt": 0.46, "P": 0.21}}, "without_it_on_the_same_k_points": {"sizes_of_spin_moments_μB": {"Pt": 0.47, "P": 0.22}}, "list_of_orders": [{"order": "the ground state's order (spins opposed in 2/3 of the Pt–Pt pairs at 5.77 Å and 2/3 at 9.54 Å)", "energy_meV_per_magnetic_atom": -34}, {"order": "spins opposed in 2/3 of the Pt–Pt pairs at 5.77 Å and 1/3 at 9.54 Å", "energy_meV_per_magnetic_atom": -33}, {"order": "spins opposed in none of the Pt–Pt pairs at 5.77 Å and all at 9.54 Å", "energy_meV_per_magnetic_atom": -1.8}, {"order": "parallel spins", "energy_meV_per_magnetic_atom": 0}]}, "structure": {"cell": {"a": 5.769, "c": 26.845}, "sites": [["Rb", "6c", 0, 0, 0.2111], ["Rb", "6c", 0, 0, 0.3724], ["Pt", "3a", 0, 0, 0], ["P", "6c", 0, 0, 0.0835]], "relaxed_in": "r²SCAN+rVV10", "starting_structure": "a calculated one from the Alexandria database"}, "ground_state": {"method": "r²SCAN+rVV10", "program": "dft", "energy_above_hull_meV_per_atom": 29}, "notes_on_the_results": {"notes": ["By their coarse meshes of k-points, the list's energies can be several meV off.", "Spins are opposed in 2/3 of the Pt–Pt pairs at 5.77 Å. The spins form alternating (012) layers, 4.7 Å apart.", "This is the lowest state found from five collinear starts. The list's distances and energies, per Pt, are from rougher runs with fewer k-points, on the structure relaxed from parallel spins. With the two compared states relaxed and with the full k-points, this state lies 33 meV per Pt below parallel spins. The list leaves out the state without moments, which lies at +200.", "By our own fit to the orders' energies, the Pt–Pt pairs at 5.77 Å favour opposed spins, yet this order has 1/3 of them parallel. So a non-collinear order, which this search leaves out, is likely to be lower.", "In its magnetic order, a distortion strains the crystal by up to 0.2%, which is averaged out in the structure that is given."]}}